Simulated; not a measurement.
{"formula": "YbY2Te3", "space_group": "P-3m1", "property": "band gap", "method": {"name": "HSE06, without phonons or spin–orbit coupling, but for the values that name the coupling", "program": "dft", "known_error": "In our tests HSE06 closed several narrow gaps, of up to 0.3 eV, and an optical one of 0.75 eV. A zero can also be false where the real crystal has a lower symmetry."}, "notes": ["The calculation keeps the crystal's symmetry, so it could miss a gap that needs orbitals or charges to order, or atoms to pair.", "The remaining notes are on the crystal's structure and ground state.", "r²SCAN binds trivalent Yb too weakly, by about 0.6 eV for each Yb atom beyond its usual error, and divalent YbCl₂ by 0.4, in our tests against measurement. It also puts Yb's filled 4f levels too high, which narrows the gap of a compound of divalent Yb or closes it."], "values": {"band_gap_eV": 0.0, "band_gap_with_spin_orbit_eV": 0.0}, "structure": {"cell": {"a": 4.364, "c": 10.62}, "sites": [["Yb", "1a", 0, 0, 0], ["Y", "2d", "1/3", "2/3", 0.3399], ["Te", "1b", 0, 0, 0.5], ["Te", "2d", "1/3", "2/3", 0.832]], "relaxed_in": "r²SCAN+rVV10", "starting_structure": "a calculated one from the Open Quantum Materials Database"}, "ground_state": {"method": "r²SCAN+rVV10", "program": "dft", "energy_above_hull_meV_per_atom": 11, "band_gap_eV": 0.0, "band_gap_with_spin_orbit_eV": 0.0, "magnetic_order": "none"}, "notes_on_the_results": {"notes": ["When HSE06 is made self-consistent with spin–orbit coupling, there is still no gap."]}, "run_times": {"this_property": ["HSE06 single point with band energies (6 atoms, 72 k-points, bands at 3 k-points): 74 s on 16 vCPUs (Intel Xeon).", "r²SCAN+SOC single point with band energies (6 atoms, 243 k-points, with a search for the band edges over many further k-points): 10 s on 16 vCPUs (Intel Xeon).", "HSE06+SOC single point (6 atoms, 72 k-points): 6.4 min on 16 vCPUs (Intel Xeon).", "r²SCAN single point, 2 runs (6 atoms): 7 s (81 k-points) and 14 s (605 k-points) on 4 vCPUs (Intel Xeon).", "r²SCAN single point with band energies (6 atoms, 243 k-points, bands at 139 k-points): 30 s on 4 vCPUs (Intel Xeon).", "Together these used 2.1 vCPU-hours."]}}